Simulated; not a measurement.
{"step": "CH2C(CH)CH2* → CH2C(C)CH2* + H*", "face": "tetragonal MoSi₂(112)", "about": "Part of a network of reactions for the thermal atomic layer deposition of MoSi2 on itself. The slab was cut from the crystal at rev-vdW-DF2's lattice (a = 3.215, c = 7.867 Å), and is 8.3 Å thick, with its lowest 57% of atoms held and Si outermost. In rev-vdW-DF2 it had the lowest surface energy of 19 endings of 9 low-index faces that aren't polar, each in its smallest cell, at chemical potentials midway between those of the film's equilibria with its two neighbouring solids. In rev-vdW-DF2's tests of this slab with Cl, CO and an adatom, a finer k-mesh than the energies' moved an energy of adsorption by up to 0.02 eV (1.8%), a wider cell (where the site was the same) by 0.03 eV (2.3%), and more held layers by 0.09 eV (7.4%), where the percentages are of those energies' mean size. Its outer atoms shift off their symmetric places, in patterns that lie within 0.02 eV a cell of one another. The film is taken to be this form of the crystal, though it may grow in another, or be amorphous.", "method": "Plane-wave PAW DFT in our DFT code. rev-vdW-DF2 made the structures and vibrations, from starts that learned potentials proposed, and r²SCAN+rVV10, optB88-vdW and RPBE are single points on those structures. optB88-vdW is close kin to rev-vdW-DF2, so their agreement shows little, and RPBE has no dispersion, so it binds large fragments too weakly. A star marks what is adsorbed. Each fragment is alone in its cell on a clean face, where a film that grows is crowded and rough. Energies are electronic, with no zero-point energy unless they say so. The slab is Mo24Si60, with its lowest 48 atoms held, in a cell of 1.24 nm² by 25 Å, with a dipole correction. Its k-mesh is 2×2 shifted for structures and 3×3 for energies, which are extrapolated from a Gaussian smearing of 0.2 eV. Each energy had a search for lower electronic states. rev-vdW-DF2's also tested for a magnet, and the other methods have spin only where it found one. Wavenumbers are with the slab held still, so by the reduced mass the stretch of a bond to one of its atoms is too low, by up to about half where that atom is much the lighter. Reactants and products are each at their lowest found, and apart, from runs that aren't among those timed here. Atoms count as bonded within 1.22 times the sum of their covalent radii plus 0.1 Å, and hollows of different stacking aren't told apart.", "search": "The learned potential PET-MAD began 18 scans and 40 guesses with the bonds half made, and refined the lowest, which it also tried at 24 other places. Another learned potential climbed from 32 copies of the lowest tops. DFT tried 3 of the lowest paths, and a lower one may exist. Moves between sites and conformers are taken to be faster than the step. One calculator jumped between all these structures, which is the likely cause of any warning on its trajectory's energy.", "known_errors": ["Against 15 barriers of small molecules on Ru, Rh, Ir and NiAl, derived from measurements (three are those of functionals that match molecular beams, one of them RPBE), the mean absolute error was 0.41 eV (46% of the mean size) in rev-vdW-DF2, 0.50 (55%) in r²SCAN+rVV10, 0.35 (39%) in optB88-vdW and 0.16 (18%) in RPBE. On average rev-vdW-DF2 put the 7 from the gas 0.56 eV (77%) too low, the 5 splittings on the surface 0.29 eV (31%) too low and the 3 recombinations 0.28 eV (22%) too high. In rev-vdW-DF2, 29 differences between them of over 0.2 eV (0.87 on average) were 58% off, and 86% had the right sign. So rev-vdW-DF2 missed our pass mark (0.2 eV and 25%, with differences under 50% off and 85% right in sign). RPBE met it. Trends between faces are barely tested. No measured case had a halogen, a precursor or a large ligand, or was on Mo or a silicide.", "A random 162 steps were searched again on PET-MAD alone, about three times as hard and from another seed. In rev-vdW-DF2 its top was over 0.1 eV lower (about 14% of a typical barrier) in 24, and that much higher in 11. Only 10 of the lower ones were converged saddles that lead to the products, and those were at most 0.5 eV lower.", "As a test of the program alone, VASP made r²SCAN+rVV10 single points on the same structures for 1099 steps of smaller fragments without spin. Its barriers differed from our DFT code's by a mean 0.004 eV (0.6% of their mean size), and by at most 0.03."], "outcome": "The top is a saddle that was converged on DFT's forces, with a negative curvature along its mode. DFT relaxations from its two sides gave the structures before and after it. Those could stop at 0.05 eV/Å, so either may be a shelf and no true minimum.", "top_above_the_reactants_eV": {"rev-vdW-DF2": 1.25, "r²SCAN+rVV10": 1.37, "optB88-vdW": 1.24, "RPBE": 1.13, "range": "0.24 eV, 19% of their mean size (0.13 eV without RPBE)"}, "reaction_energy_eV": {"rev-vdW-DF2": -0.06, "r²SCAN+rVV10": -0.06, "optB88-vdW": -0.13, "RPBE": -0.22, "range": "0.16 eV, 136% of their mean size (0.07 eV without RPBE)", "signs": "agree"}, "rates": {"about": "By transition-state theory, at kT/h over the highest in free energy of the top and the two sides, with no tunnelling, diffusion or count of equivalent paths. Where two fragments meet, a constant is per site, and is to be multiplied by both coverages. The adsorbate's atoms vibrate harmonically on a rigid slab, with imaginary modes and those under 50 cm⁻¹ raised to that, which understates the entropy of what is loosely bound.", "°C": [200, 300, 400], "forward": {"rev-vdW-DF2_zero_point_change_to_the_top_eV": -0.16, "rev-vdW-DF2_prefactor_over_the_top_at_300_°C_per_s": "4.4e+13", "log10_rate_constant_per_s": {"rev-vdW-DF2": [1.9, 4.0, 5.5], "r²SCAN+rVV10": [0.6, 3.0, 4.6], "optB88-vdW": [2.0, 4.2, 5.6], "RPBE": [3.2, 5.1, 6.4], "range": [2.6, 2.1, 1.8], "range_without_RPBE": [1.4, 1.2, 1.0]}}, "backward": {"rev-vdW-DF2_zero_point_change_to_the_top_eV": -0.05, "rev-vdW-DF2_prefactor_over_the_top_at_300_°C_per_s": "1.0e+13", "log10_rate_constant_per_s": {"rev-vdW-DF2": [-0.5, 1.9, 3.6], "r²SCAN+rVV10": [-1.9, 0.8, 2.6], "optB88-vdW": [-1.2, 1.3, 3.1], "RPBE": [-1.0, 1.5, 3.3], "range": [1.4, 1.1, 1.0], "range_without_RPBE": [1.4, 1.1, 1.0]}}}, "in_rev-vdW-DF2": {"apart": {"CH2C(CH)CH2*": "C to 1 Mo and 1 Si; C to 1 Si (×2)", "CH2C(C)CH2*": "C to 1 Mo and 2 Si; C to 1 Si", "H*": "H to 1 Si"}, "along_the_path": {"before": {"eV_against_the_top_on_the_structures_mesh": -0.61, "parting_C1–H2_Å": 1.11, "bonded": "C to 1 Mo and 2 Si; C to 1 Si"}, "top": {"eV_against_the_top_on_the_structures_mesh": 0.0, "parting_C1–H2_Å": 1.65, "bonded": "C to 1 Mo and 2 Si; H to 1 Si; C to 1 Si"}, "after": {"eV_against_the_top_on_the_structures_mesh": -0.89, "parting_C1–H2_Å": 2.69, "bonded": "C to 1 Mo and 2 Si; H to 1 Si; C to 1 Si"}}, "at_the_top": {"bonds_to_the_slab_Å": {"C1–Si(s)": [1.87, 2.28], "C1–Mo(s)": [2.15], "H2–Si(s)": [1.57], "C7–Si(s)": [1.92]}, "own_bonds_Å": {"C1–C3": 1.49, "C3–C4": 1.35, "C4–H5": 1.09, "C4–H6": 1.09, "C3–C7": 1.51, "C7–H8": 1.11, "C7–H9": 1.1}, "bader_charge_e": -2.07, "bader_charges_e": {"C1": -1.11, "H2": -0.42, "C3": 0.01, "C4": -0.04, "H5": 0.03, "H6": 0.03, "C7": -0.61, "H8": 0.03, "H9": 0.02}, "work_function_eV": {"clean": 4.58, "with_it": 4.28}, "d_band_centre_of_the_bonded_atoms_when_clean_eV": -0.28, "largest_move_of_a_slab_atom_Å": 0.5, "wavenumbers_cm-1": "905i 74 128 187 301 346 412 532 572 625 665 701 734 860 878 966 1065 1087 1193 1362 1390 1577 1783 2906 2998 3042 3129", "structure_Å": "C1 0.00 0.00 0.62; H2 1.36 0.48 1.41; C3 -0.72 -0.49 1.83; C4 -1.22 0.35 2.76; H5 -1.07 1.43 2.67; H6 -1.79 0.00 3.61; C7 -0.96 -1.99 1.91; H8 -0.01 -2.52 2.11; H9 -1.69 -2.25 2.68; Mo(s) 0.31 -1.12 -1.18; Si(s) -0.64 1.43 -0.41; Si(s) 2.21 0.24 0.11; Si(s) -1.42 -2.51 0.11"}}, "run_times": ["a search for a fragment's poses with the learned potential PET-MAD (93 atoms): 529 s on 16 vCPUs (AMD EPYC).", "a search for a step's saddles with the learned potential PET-MAD (93 atoms): 959 s on 16 vCPUs (Intel Xeon).", "rev-vdW-DF2 search for a saddle and its ends in our DFT code, with the learned potential PET-MAD choosing the steps, 2 runs (93 atoms): 327 to 610 s each on 16 vCPUs (AMD EPYC).", "rev-vdW-DF2 relaxation of a slab in our DFT code (84 atoms): 23 s on 16 vCPUs (AMD EPYC).", "rev-vdW-DF2 single point on a slab in our DFT code, with a search for lower electronic states, 3 runs (84 to 93 atoms): 16 to 306 s each on 16 vCPUs (AMD EPYC, Intel Xeon).", "r²SCAN+rVV10 single point on a slab in our DFT code, with a search for lower electronic states, 2 runs (84 to 93 atoms): 92 to 105 s each on 16 vCPUs (AMD EPYC).", "optB88-vdW single point on a slab in our DFT code, with a search for lower electronic states, 2 runs (84 to 93 atoms): 29 to 44 s each on 16 vCPUs (AMD EPYC).", "RPBE single point on a slab in our DFT code, with a search for lower electronic states, 2 runs (84 to 93 atoms): 32 to 41 s each on 16 vCPUs (AMD EPYC).", "searches for saddles and their ends with a learned potential, and not DFT (93 atoms): 22 s on one shared H100.", "rev-vdW-DF2 force constants of an adsorbate by finite differences in our DFT code, 2 runs (93 atoms): 307 to 583 s each on 16 vCPUs (AMD EPYC, Intel Xeon)."]}